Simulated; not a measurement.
{"formula": "Cr3Ga", "space_group": "Pm-3n", "property": "magnetic moments under pressure", "method": {"name": "r²SCAN, from cells of slightly less and more volume with the shape and atoms relaxed, at 0 K", "program": "dft", "known_error": "In our tests of r²SCAN on three strongly magnetic metals, the net moment's fall with pressure was within 12% of the measured one in two of them, but three times too small in YFe₂, and in 29 crystals whose d ln m/d ln V was 1 or more, another meta-GGA found no magnetic order in half, and typically differed by a factor of two in the rest."}, "notes": ["r²SCAN can give V, Cr or Mn moments that are too large, or that the real metal lacks, and may then make it far too soft. In one test, on ten metals in which a third or more of the atoms were of those elements and had at least 1 μB, three bulk moduli were 24 to 43% below the measured ones, and the rest within 18%.", "The remaining notes are on the crystal's structure and ground state.", "r²SCAN puts the magnetic metals Cr, Fe and Co too low in energy beside many of their compounds, so one that has been made can seem unstable, most of all where that element is among its competing phases.", "r²SCAN can give a metal moments that are too large, or that the real one lacks, and can choose the wrong order.", "r²SCAN's large moments on Cr made several metals' volumes over 5% too large in our tests."], "caution": "The crystal's structure or ground state is in some doubt; see the notes after the results.", "structure": {"cell": {"a": 4.859}, "sites": [["Cr", "6c", 0.25, 0, 0.5], ["Ga", "2a", 0, 0, 0]], "relaxed_in": "r²SCAN", "starting_structure": "a measured one from the Crystallography Open Database"}, "values": {"log_moment_slope_with_log_volume": 0.99, "hydrostatic_bulk_modulus_GPa": 91.9}, "ground_state": {"method": "r²SCAN", "program": "dft", "energy_above_hull_meV_per_atom": 66, "magnetic_order": "antiferromagnetic"}, "notes_on_the_results": {"notes": ["With 2% less and more volume (steps of 0.02 in ln V), and the shape and atoms relaxed, in the same magnetic order, the pressure changes by +1.93 and −1.75 GPa, which is a bulk modulus of 91.9 GPa.", "The integral of the spin density's size, which is 2.58 μB per atom, changes by −2.00% when squeezed and by +1.97% when stretched, so d ln m/d ln V is 0.99.", "The remaining notes are on the crystal's structure and ground state.", "Its volume ends 14% larger than in the measured structure from which it began, which is beyond the usual error.", "In its magnetic order, a distortion strains the crystal by up to 0.2% and shifts atoms by up to 0.09 Å, which is averaged out in the structure that is given."]}, "run_times": {"this_property": ["r²SCAN relaxation in a fixed cell, 7 runs (8 atoms, 686 k-points, spin-polarised): from 11 s (1 step) to 52 s (3 steps) on 16 vCPUs, summing to 3.0 min."]}}